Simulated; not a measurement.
{"series": "Ions by the loss of L from Ir(acac)L (L neutral), in the gas", "what_changes": "the ligand L", "about": "These values are gathered from the members' own records, and the series may have further members that aren't given here. A pair of members is compared in the methods that have both. The methods disagree on it if two put it in opposite orders, each by more than any stated margin, and it's otherwise too close to tell if one is within that margin. Signs are counted likewise. A percentage is null where the mean size is within the margin. Agreement between methods doesn't show that they're right.", "quantities": [{"quantity": "the threshold at 0 K of dissociative ionisation, in eV", "methods_and_checks": ["A threshold is the least energy that an electron has to bring for the parts at rest, with no barrier or resonance calculated, and a negative one means that the step gives out energy. Single points in PySCF, in a triple-zeta basis with diffuse functions (quadruple zeta for CCSD(T)), on ωB97X-D3(BJ) structures, with a shared spin–orbit shift and, unless the value is vertical, zero-point energy. A member may never have been made. Each ion has the lowest form that any start reached. Other isomers weren't searched for, and may lie lower. The check that follows covers only the members that are marked as within it. On 16 measured thresholds of dissociative ionisation (of halomethanes, three hydrides and three carbonyls), ωB97M-V is off by a mean of 0.25 eV (2.1%), which passes the limit of 3% that was set beforehand, as do its trends."], "members": [{"member": "e⁻ + Ir(acac)(cod) → Ir(acac)⁺ + cod + 2 e⁻ (L = cod, 1,5-cyclooctadiene)", "ωB97M-V": 11.78, "PBE0-D3(BJ)": 11.99, "r²SCAN-D4": 12.12, "B2GP-PLYP-D3(BJ)": 12.42}, {"member": "e⁻ + Ir(acac)(chd) → Ir(acac)⁺ + chd + 2 e⁻ (L = chd, 1,3-cyclohexadiene)", "ωB97M-V": 10.96, "PBE0-D3(BJ)": 11.14, "r²SCAN-D4": 11.23, "B2GP-PLYP-D3(BJ)": 11.55}, {"member": "e⁻ + Ir(acac)(C4H6) → Ir(acac)⁺ + 1,3-C4H6 + 2 e⁻ (L = C4H6, butadiene)", "note": "The spin–orbit shift, which is only rough for a transition metal's ions, is 0.34 eV for this value.", "ωB97M-V": 10.84, "PBE0-D3(BJ)": 11.02, "r²SCAN-D4": 11.1, "B2GP-PLYP-D3(BJ)": 11.36}, {"member": "e⁻ + Ir(acac)(C2H4) → Ir(acac)⁺ + C2H4 + 2 e⁻ (L = C2H4, ethylene)", "ωB97M-V": 9.21, "PBE0-D3(BJ)": 9.37, "r²SCAN-D4": 9.46, "B2GP-PLYP-D3(BJ)": 9.52}, {"member": "e⁻ + Ir(acac)(CO) → Ir(acac)⁺ + CO + 2 e⁻ (L = CO, carbonyl)", "note": "ωB97M-V lies 0.39 eV outside the other functionals' range for this value, so the main value is unsure. In smaller compounds of transition metals where it did so, CCSD(T) usually lay towards the others.", "ωB97M-V": 9.64, "PBE0-D3(BJ)": 10.04, "r²SCAN-D4": 10.29, "B2GP-PLYP-D3(BJ)": 10.2}], "agreement": {"margin": 0.05, "all methods": {"on_each_member's_sign": {"agree": 5, "disagree": 0}, "on_each_pair's_order": {"agree": 10, "disagree": 0}}, "PBE0-D3(BJ) against ωB97M-V": {"on_each_member's_sign": {"agree": 5, "disagree": 0}, "on_each_pair's_order": {"agree": 10, "disagree": 0}, "mean_difference": 0.226, "mean_absolute_difference_as_percent_of_the_mean_size": 2.2, "mean_absolute_difference_in_changes_between_members_as_percent_of_their_mean_size": 7.9}, "r²SCAN-D4 against ωB97M-V": {"on_each_member's_sign": {"agree": 5, "disagree": 0}, "on_each_pair's_order": {"agree": 10, "disagree": 0}, "mean_difference": 0.354, "mean_absolute_difference_as_percent_of_the_mean_size": 3.4, "mean_absolute_difference_in_changes_between_members_as_percent_of_their_mean_size": 13.6}, "B2GP-PLYP-D3(BJ) against ωB97M-V": {"on_each_member's_sign": {"agree": 5, "disagree": 0}, "on_each_pair's_order": {"agree": 10, "disagree": 0}, "mean_difference": 0.524, "mean_absolute_difference_as_percent_of_the_mean_size": 5.0, "mean_absolute_difference_in_changes_between_members_as_percent_of_their_mean_size": 11.3}}}, {"quantity": "the threshold at 0 K of dissociative attachment, with the electron on what remains, in eV", "methods_and_checks": ["A threshold is the least energy that an electron has to bring for the parts at rest, with no barrier or resonance calculated, and a negative one means that the step gives out energy. Single points in PySCF, in a triple-zeta basis with diffuse functions (quadruple zeta for CCSD(T)), on ωB97X-D3(BJ) structures, with a shared spin–orbit shift and, unless the value is vertical, zero-point energy. A member may never have been made. Each ion has the lowest form that any start reached. Other isomers weren't searched for, and may lie lower. Thresholds of attachment aren't checked against measurements."], "members": [{"member": "e⁻ + Ir(acac)(cod) → Ir(acac)⁻ + cod (L = cod, 1,5-cyclooctadiene)", "note": "The doublet of Ir(acac)⁻ lies too close to its quartet to be sure of its spin.", "ωB97M-V": 4.31, "PBE0-D3(BJ)": 4.54, "r²SCAN-D4": 4.53, "B2GP-PLYP-D3(BJ)": 4.85}, {"member": "e⁻ + Ir(acac)(chd) → Ir(acac)⁻ + chd (L = chd, 1,3-cyclohexadiene)", "note": "The doublet of Ir(acac)⁻ lies too close to its quartet to be sure of its spin.", "ωB97M-V": 3.49, "PBE0-D3(BJ)": 3.7, "r²SCAN-D4": 3.64, "B2GP-PLYP-D3(BJ)": 3.98}, {"member": "e⁻ + Ir(acac)(C4H6) → Ir(acac)⁻ + 1,3-C4H6 (L = C4H6, butadiene)", "note": "The doublet of Ir(acac)⁻ lies too close to its quartet to be sure of its spin.", "ωB97M-V": 3.37, "PBE0-D3(BJ)": 3.58, "r²SCAN-D4": 3.51, "B2GP-PLYP-D3(BJ)": 3.78}, {"member": "e⁻ + Ir(acac)(C2H4) → Ir(acac)⁻ + C2H4 (L = C2H4, ethylene)", "note": "The doublet of Ir(acac)⁻ lies too close to its quartet to be sure of its spin.", "ωB97M-V": 1.74, "PBE0-D3(BJ)": 1.93, "r²SCAN-D4": 1.87, "B2GP-PLYP-D3(BJ)": 1.95}, {"member": "e⁻ + Ir(acac)(CO) → Ir(acac)⁻ + CO (L = CO, carbonyl)", "note": "ωB97M-V lies 0.41 eV outside the other functionals' range for this value, so the main value is unsure. In smaller compounds of transition metals where it did so, CCSD(T) usually lay towards the others. The doublet of Ir(acac)⁻ lies too close to its quartet to be sure of its spin.", "ωB97M-V": 2.18, "PBE0-D3(BJ)": 2.59, "r²SCAN-D4": 2.7, "B2GP-PLYP-D3(BJ)": 2.62}], "agreement": {"margin": 0.05, "all methods": {"on_each_member's_sign": {"agree": 5, "disagree": 0}, "on_each_pair's_order": {"agree": 10, "disagree": 0}}, "PBE0-D3(BJ) against ωB97M-V": {"on_each_member's_sign": {"agree": 5, "disagree": 0}, "on_each_pair's_order": {"agree": 10, "disagree": 0}, "mean_difference": 0.25, "mean_absolute_difference_as_percent_of_the_mean_size": 8.3, "mean_absolute_difference_in_changes_between_members_as_percent_of_their_mean_size": 7.1}, "r²SCAN-D4 against ωB97M-V": {"on_each_member's_sign": {"agree": 5, "disagree": 0}, "on_each_pair's_order": {"agree": 10, "disagree": 0}, "mean_difference": 0.232, "mean_absolute_difference_as_percent_of_the_mean_size": 7.7, "mean_absolute_difference_in_changes_between_members_as_percent_of_their_mean_size": 13.3}, "B2GP-PLYP-D3(BJ) against ωB97M-V": {"on_each_member's_sign": {"agree": 5, "disagree": 0}, "on_each_pair's_order": {"agree": 10, "disagree": 0}, "mean_difference": 0.418, "mean_absolute_difference_as_percent_of_the_mean_size": 13.9, "mean_absolute_difference_in_changes_between_members_as_percent_of_their_mean_size": 11.5}}}]}